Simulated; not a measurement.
{"formula": "C9H15F3O3", "space_group": "P6_3", "property": "spin–orbit splittings at the band edges", "method": {"name": "r²SCAN with spin–orbit coupling", "program": "dft", "known_error": "In our tests on 11 semiconductors with no atom heavier than tellurium, r²SCAN's split-off energies were typically 5% under the measured ones (in Carrier and Wei, arXiv:cond-mat/0403409), while its gaps are usually too narrow, and its spin splittings have had only one test against measurement (Sakano et al., arXiv:1205.3005)."}, "notes": ["The bands, and so the gap, were made self-consistent with spin–orbit coupling, with no atom moved.", "Coordinates of k are in the reciprocal axes of the conventional cell.", "The remaining notes are on the crystal's structure and ground state.", "In a crystal of molecules, the gap in r²SCAN+rVV10 was typically 35 to 45% narrower than by G₀W₀ in our tests."], "values": {"r²SCAN_gap_without_the_coupling_eV": 5.38, "r²SCAN_gap_with_the_coupling_eV": 5.38, "valence_top_at": "near k = (0.33, 0.33, 0.48)", "conduction_bottom_at": "Γ", "valence_spin_splitting_meV": 1, "conduction_spin_splitting_meV": 0, "conduction_spin_splitting_coefficient_α_eV_Å": "under 0.05"}, "structure": {"cell": {"a": 11.264, "c": 4.58}, "sites": [["C", "6c", 0.0631, 0.2955, 0], ["C", "6c", 0.1828, 0.5942, 0.1128], ["C", "6c", 0.2565, 0.5178, 0.0209], ["H", "6c", -0.0157, 0.3167, 0.0817], ["H", "6c", 0.0345, 0.1907, 0.0592], ["H", "6c", 0.0678, 0.3058, 0.7618], ["H", "6c", 0.0799, 0.5465, 0.0186], ["H", "6c", 0.2564, 0.5173, 0.7808], ["O", "6c", 0.1894, 0.8069, 0.1287], ["F", "6c", 0.1637, 0.5836, 0.4176]], "relaxed_in": "r²SCAN+rVV10", "starting_structure": "a measured one from the Crystallography Open Database"}, "ground_state": {"method": "r²SCAN+rVV10", "program": "dft", "energy_above_hull_meV_per_atom": 264, "magnetic_order": "none"}, "notes_on_the_results": {"notes": ["Without the coupling, neither edge is a threefold level that lies clear of the other bands, so no split-off energy is given.", "Spins at the valence edge: the band's two branches lie within 1 meV of each other. The edge lies 0.188 Å⁻¹ from L, where time reversal makes them meet, and 4.9 meV higher than the band there. That is more than the splitting, so the edge has been moved by something else, and no linear coefficient describes it.", "Spins at the conduction edge: the band's two branches lie within 1 meV of each other. Near Γ they have no splitting that is linear in k, or one with a coefficient under 0.05 eV Å.", "The remaining notes are on the crystal's structure and ground state.", "Its volume ends 6% smaller than in the measured structure from which it began. The calculation leaves out thermal and zero-point expansion."]}, "run_times": {"this_property": ["r²SCAN single point (60 atoms, 20 k-points): 17 s on 4 vCPUs (AMD EPYC).", "r²SCAN single point (60 atoms, 128 k-points): 15 s on 16 vCPUs (AMD EPYC).", "r²SCAN single point with band energies, 3 runs (60 atoms, 20 k-points): from 8 s (bands at 9 k-points) to 19 s (bands at 37 k-points) on 16 vCPUs (AMD EPYC), summing to 40 s.", "r²SCAN+SOC single point with band energies (60 atoms, 20 k-points, with a search for the band edges over many further k-points): 67 s on 16 vCPUs (AMD EPYC).", "Together these used 34 vCPU-minutes."]}}